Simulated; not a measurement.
{"formula": "La3WN5", "space_group": "I4/mcm", "property": "band gap", "method": {"name": "HSE06, without phonons or spin–orbit coupling, but for the values that name the coupling", "program": "dft", "known_error": "In our tests on 150 semiconductors to which it gave 1 to 4 eV, HSE06 missed the measured gap by 0.3 eV on average, and was up to about 1 eV too narrow in ionic ones."}, "notes": ["HSE06's band edges were sought on its k-mesh, at points where the ground state's bands lie at or near their edges, and where its own levels pointed to a narrower gap. So a place that symmetry doesn't fix is usually taken from those bands, and is only rough.", "The change that spin–orbit coupling makes to the gap is from HSE06 made self-consistent with it.", "Coordinates of k are in the reciprocal axes of the conventional cell."], "caution": "The crystal's structure or ground state is in some doubt; see the notes after the results.", "structure": {"cell": {"a": 6.953, "c": 11.781}, "sites": [["La", "4a", 0, 0, 0.25], ["La", "8h", 0.1793, 0.6793, 0], ["W", "4b", 0, 0.5, 0.25], ["N", "4c", 0, 0, 0], ["N", "16l", 0.1493, 0.6493, 0.3462]], "relaxed_in": "r²SCAN", "starting_structure": "a calculated one from the Open Quantum Materials Database"}, "values": {"band_gap_eV": 1.61, "gap_type": "indirect", "valence_top_at": "zone-boundary point k = (0, 0, 1)", "conduction_bottom_at": "near k = (0, 0, 0.67)", "least_direct_gap_eV": 1.64, "least_direct_gap_at": "near k = (0, 0, 0.67)", "band_gap_with_spin_orbit_eV": 1.58, "gap_type_with_spin_orbit": "indirect, but nearly direct", "least_direct_gap_with_spin_orbit_eV": 1.6}, "ground_state": {"method": "r²SCAN", "program": "dft", "energy_above_hull_meV_per_atom": 26, "band_gap_eV": 1.08, "band_gap_with_spin_orbit_eV": 1.04, "magnetic_order": "none"}, "notes_on_the_results": {"notes": ["At their nearest, the two edges' k-points lie 0.18 Å⁻¹ apart.", "The remaining notes are on the crystal's structure and ground state.", "The crystal lies 26 meV per atom above another structure of this formula, one from our own calculations in space group P6_3mc."]}, "run_times": {"this_property": ["HSE06 single point with band energies, 2 runs (18 atoms): 12 s (16 k-points, bands at 1 k-point) and 40 s (75 k-points, bands at 4 k-points) on 16 vCPUs (AMD EPYC).", "HSE06+SOC single point with band energies (18 atoms, 16 k-points, bands at 1 k-point): 1.7 min on 16 vCPUs (AMD EPYC).", "Together these used 42 vCPU-minutes."]}}